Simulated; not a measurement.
{"formula": "Ti2Ni2InBi", "space_group": "I-42d", "property": "Pockels effect", "method": {"name": "r²SCAN perturbation theory for χ⁽²⁾, the Raman tensors, the Born charges and the vibrations at Γ, in a clamped cell at 0 K and at low optical frequency", "program": "The DFT code, with our own scripts for combining those by Veithen, Gonze and Ghosez's formula", "known_error": "The error of these figures isn't known, since our tests against measurement counted no such run."}, "notes": ["If spin–orbit coupling, which this response leaves out, makes the real gap narrower than r²SCAN's is without it, the electrons' response is probably larger, and if it closes or inverts the gap these values don't hold.", "The remaining notes are on the crystal's structure and ground state.", "Without spin–orbit coupling, the gap in r²SCAN of a compound of Pb, Bi or Po can be far wider than the real one, as it is in PbTe and Bi₂Te₃."], "caution": "Some of these results are doubtful; see the notes after them.", "structure": {"cell": {"a": 5.971, "c": 11.973}, "sites": [["Ti", "8c", 0, 0, 0.2436], ["Ni", "8d", 0.2489, 0.25, 0.125], ["In", "4a", 0, 0, 0], ["Bi", "4b", 0, 0, 0.5]], "relaxed_in": "r²SCAN", "starting_structure": "a calculated one from the Open Quantum Materials Database"}, "values": {"largest_r_pm_per_V": null, "largest_n3r_pm_per_V": null, "largest_n3r_over_the_permittivity_along_the_field_pm_per_V": null}, "ground_state": {"method": "r²SCAN", "program": "dft", "energy_above_hull_meV_per_atom": 0, "magnetic_order": "none"}, "notes_on_the_results": {"notes": ["This run failed a check, so its figures are only in these notes, as calculated, and aren't given as values. In r²SCAN the least direct gap is only 0.47 eV, under our limit of 0.7 eV, below which a response of third order depends strongly on the gap, and may not be converged.", "The electrons' response keeps r²SCAN's own gap, which is about 0.5 eV on its k-mesh, though a mesh can miss the band edges. The cell is clamped, as above its acoustic resonances, so the part that a piezoelectric strain adds is left out.", "r in pm/V, with its electrons' and its ions' parts in brackets, and x, y and z along a, b and c: r₄₁ = −0.47 (−1.09, +0.62), r₆₃ = −0.39 (−1.10, +0.71), and symmetry gives the rest.", "The largest coefficient for any polarisation of the light and direction of the field is 0.51 pm/V, for light polarised at θ = 51° from z and φ = 45° from x, and a field at θ = 63° from z and φ = 45° from x. The clamped permittivity along that field is 31.3.", "Of that coefficient, taken as positive, the electrons give +1.25 pm/V and the ions −0.74. The ions' largest parts come from the vibrations at 234 cm⁻¹ (−0.30 pm/V, with its kinetic energy 47% on Ni and 42% on Ti), 240 cm⁻¹ (−0.13 pm/V, with 56% on Ni and 37% on Ti) and 238 cm⁻¹ (−0.13 pm/V, with 49% on Ti, 27% on Ni and 23% on In).", "The electrons' refractive index n at low frequency is 4.884 for light polarised across c and 4.894 along it. A field E changes the refractive index n by −n³rE/2.", "The product n³r reaches 60.1 pm/V, for about the same light and field as r.", "The ratio of n³r to the clamped permittivity along the field reaches 1.92 pm/V, for about the same light and field as r."]}, "run_times": {"this_property": ["r²SCAN DFPT Raman tensors and χ⁽²⁾ with their ground state (12 atoms, 4×4×4 k-mesh, 7×7×7 k-mesh for the density and further k-points of its own for the field's response): 8.7 min on 16 vCPUs (Intel Xeon).", "r²SCAN DFPT Γ-point phonons, permittivity and Born charges with their ground state (12 atoms, 200 k-points, further k-points of its own for the field's response): 2.5 min on 16 vCPUs (Intel Xeon).", "Together these used 3.0 vCPU-hours."]}}